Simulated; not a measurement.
{"formula": "NaCaYH6", "space_group": "P-6", "property": "band gap under pressure", "method": {"name": "r²SCAN, from cells of slightly less and more volume with the shape and atoms relaxed, at 0 K", "program": "dft", "known_error": "In our tests of r²SCAN on nine mostly stiff crystals without moments, the gap's dE/d ln V was on average 1.0 eV from the measured one and its dE/dP 7 meV per GPa, though a soft crystal's error per GPa can be many times that."}, "notes": ["The remaining notes are on the crystal's structure and ground state.", "The gap in r²SCAN is typically 20 to 30% too narrow, by our tests."], "caution": "Some of these results are doubtful; see the notes after them.", "structure": {"cell": {"a": 5.812, "c": 3.482}, "sites": [["Na", "1a", 0, 0, 0], ["Ca", "1c", "1/3", "2/3", 0], ["Y", "1f", "2/3", "1/3", 0.5], ["H", "3j", 0.4246, 0.0983, 0], ["H", "3k", 0.0685, 0.6979, 0.5]], "relaxed_in": "r²SCAN", "starting_structure": "a calculated one, made by putting other elements into a structure from the Materials Project or the Crystallography Open Database and relaxing it with the learned potential PET-OMat"}, "values": {"gap_slope_with_pressure_meV_per_GPa": 12.8, "gap_slope_with_log_volume_eV": -0.62, "least_direct_gap_slope_with_log_volume_eV": -0.51, "hydrostatic_bulk_modulus_GPa": 48.6}, "ground_state": {"method": "r²SCAN", "program": "dft", "energy_above_hull_meV_per_atom": 0, "band_gap_eV": 3.61, "magnetic_order": "none"}, "notes_on_the_results": {"notes": ["With 2% less and more volume (steps of 0.02 in ln V), and the shape and atoms relaxed, the pressure changes by +1.01 and −0.94 GPa, which is a bulk modulus of 48.6 GPa. Each 1% of volume changes a by 0.38% and c by 0.24%.", "The r²SCAN gap changes by +12 meV when squeezed and by −13 meV when stretched, so dE/d ln V is −0.62 eV and dE/dP is 12.8 meV per GPa.", "The least direct gap changes by +10 meV when squeezed and by −11 meV when stretched, so its dE/d ln V is −0.51 eV and its dE/dP is 10.6 meV per GPa.", "A slope of under 1 eV in the volume is within the method's error, so even its sign is unsure.", "The remaining notes are on the crystal's structure and ground state.", "The crystal's relaxation began in space group P3 with 9 atoms in the primitive cell, and ended within 0.03 Å of the higher symmetry of space group P-6."]}, "run_times": {"this_property": ["r²SCAN relaxation in a fixed cell, 5 runs (9 atoms, 384 k-points): from 4 s (4 steps) to 10 s (3 steps) on 16 vCPUs, summing to 35 s.", "r²SCAN single point with band energies, 3 runs (9 atoms, 112 k-points, bands at 70 k-points): 8 to 9 s each on 4 vCPUs (Intel Xeon), summing to 26 s.", "Together these used 11 vCPU-minutes."]}}